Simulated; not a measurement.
{"formula": "Ag2GeTe2S", "space_group": "Cmc2_1", "property": "lattice thermal conductivity", "of": {"temperature_K": 600}, "method": {"name": "the phonons' Boltzmann equation by relaxation times, with three-phonon and isotope scattering, and wave-like tunnelling between branches, on forces from r²SCAN+rVV10", "program": "The DFT code and phono3py 4.13, with our own scripts for the force constants", "known_error": "In our tests near 300 K, some in PBEsol, crystals that were too anharmonic for this method or had imaginary modes came out at 0.3 to 4 times the measured value."}, "notes": ["Te and S are ordered here on sites with like surroundings, over which a real sample may mix them at random. The conductivity is the ordered model's. Scattering by disorder is left out, so the disordered alloy's may be several times lower, above all where it mixes unlike masses.", "Wavevectors q are in the reciprocal axes of the conventional cell.", "The values leave out spin–orbit coupling.", "The remaining notes are on the crystal's structure and ground state.", "r²SCAN+rVV10 puts Cu's and Ag's filled d levels too high, so such a compound's gap is typically 0.6 to 1.1 eV too narrow, and can close."], "caution": "Some of these results are doubtful; see the notes after them.", "structure": {"cell": {"a": 13.102, "b": 7.352, "c": 6.824}, "sites": [["Ag", "8b", 0.1386, 0.1679, 0], ["Ge", "4a", 0, 0.355, 0.4977], ["Te", "8b", 0.1633, 0.1932, 0.3988], ["S", "4a", 0, 0.3616, 0.8517]], "relaxed_in": "r²SCAN+rVV10", "starting_structure": "a calculated one from the Alexandria database"}, "values": {"conductivity_W_per_m_K": null}, "ground_state": {"method": "r²SCAN+rVV10", "program": "dft", "energy_above_hull_meV_per_atom": 59, "magnetic_order": "none"}, "notes_on_the_results": {"notes": ["The conductivity isn't settled, since the fitted force constants give imaginary phonons, among them one of 7i cm⁻¹ at q = (1/2, 1/2, 0) (in the Brillouin zone of Cmc2_1), with 58% of its kinetic energy on Ag and 34% on Te, which may be the fit's error or a real instability.", "With the imaginary modes simply left out, phono3py gives 0.26 W/(m K) at 600 K, as a mean over directions, with principal values from 0.24 to 0.27. That is by relaxation times and tunnelling, and without four-phonon scattering. It may be far off, and counts as no value. In our test in DFT, five real crystals with modes of up to 110i cm⁻¹ came out at 0.3 to 1.9 times their measured conductivities.", "Its harmonic spectrum, by frozen waves, leaves it unsettled whether any mode is imaginary. The lowest came out at 7i cm⁻¹ at q = (1/2, 1/2, 0)."]}, "run_times": {"this_property": ["Drawing of randomly displaced supercells: 1 s on 4 vCPUs (AMD EPYC).", "r²SCAN+rVV10 single point, 55 runs: from 31 s (36 atoms, 16 k-points) to 13 min (60 atoms, 16 k-points) on 4 vCPUs, summing to 2.8 h.", "r²SCAN+rVV10 single point, 13 runs: from 4 s (36 atoms, 24 k-points) to 5 s (60 atoms, 36 k-points) on one H100 GPU, summing to 52 s.", "r²SCAN+rVV10 single point, 54 runs: from 15 s (36 atoms, 24 k-points) to 66 s (60 atoms, 36 k-points) on 16 vCPUs, summing to 33 min.", "phono3py, harmonic phonons, after a fit of force constants to given forces (12 atoms, 810 q-points): 86 s on 16 vCPUs (AMD EPYC).", "phono3py, phonon Boltzmann transport by relaxation times with three-phonon scattering, after a fit of force constants to given forces (12 atoms, 810 q-points): 3.5 min on 16 vCPUs (AMD EPYC).", "Together these used 21 vCPU-hours and 52 s of an H100."]}}